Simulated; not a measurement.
{"formula": "RbFeNpN3", "space_group": "P-1", "property": "electric field gradients and quadrupole couplings", "method": {"name": "r²SCAN", "program": "dft", "known_error": "In our tests on 74 crystals, none a known magnet or with a U, 83 quadrupole couplings lay typically 10% from the measured ones, but small ones can be far off, and in four salts with nearly degenerate d orbitals Fe's Mössbauer splittings were mostly 1.6 to 3 times too large."}, "notes": ["The gradients are for atoms at rest. Vzz is the tensor's principal value of largest size. A coupling is the size of eQVzz/h, for the isotope's tabulated quadrupole moment Q (Stone, IAEA, INDC(NDS)-0833, 2021). A site's number counts its element's sites in the structure's order.", "Spin–orbit coupling is left out, which can move the gradients at and beside Np. In our tests it moved some heavy elements' by next to nothing, and Bi's in Bi₂Se₃ by over half.", "The gradients are those of the magnetic state, whose order, uneven filling of the orbitals or slight distortion can give a site a gradient or an asymmetry that the structure's symmetry forbids. Where it makes a site's atoms differ, the largest is given. An NQR line leaves out the hyperfine field of that order, which would split it.", "The remaining notes are on the crystal's structure and ground state.", "A partly filled 5f shell has several states in r²SCAN, and a calculation can end in one that is up to 0.1 eV per atom above the lowest, with another gap and another ranking of the magnetic orders. An order of the 5f electrons can distort a crystal far more here than it really does: in our tests it strained a cubic one by 3.5%.", "The ground state's moments on neptunium are the spins alone, without the orbital moments that spin–orbit coupling brings. The real moments on neptunium, and their order, may be quite different, or they may vanish.", "r²SCAN puts the filled 5f levels of neptunium too high and the empty ones too low, so the real gap may be much wider than r²SCAN's.", "r²SCAN can choose the wrong magnetic order, or give one to a crystal that really has none."], "structure": {"cell": {"a": 3.488, "b": 7.984, "c": 8.316, "alpha": 73.41, "beta": 89.02, "gamma": 86.88}, "sites": [["Rb", "2i", 0.2354, 0.2021, 0.2724], ["Fe", "2i", 0.2284, 0.0845, 0.9041], ["Np", "2i", 0.2709, 0.6599, 0.3438], ["N", "2i", 0.1864, 0.168, 0.6626], ["N", "2i", 0.2703, 0.8455, 0.046], ["N", "2i", 0.2871, 0.515, 0.6362]], "relaxed_in": "r²SCAN", "starting_structure": "a calculated one from the Alexandria database"}, "values": {"sites": {"Rb": {"Vzz_1e21_V_per_m2": -6.73, "asymmetry": 0.71, "isotope": "87Rb", "quadrupole_coupling_size_MHz": 21.7, "highest_NQR_line_MHz": 11.7}, "Fe": {"Vzz_1e21_V_per_m2": 7.86, "asymmetry": 0.09}, "Np": {"Vzz_1e21_V_per_m2": null}, "N1": {"Vzz_1e21_V_per_m2": 1.21, "asymmetry": 0.73, "Vzz_axis": "at 13° to its shortest bond (to Fe)", "isotope": "14N", "quadrupole_coupling_size_MHz": 0.596, "highest_NQR_line_MHz": 0.557}, "N2": {"Vzz_1e21_V_per_m2": 1.16, "asymmetry": 0.66, "Vzz_axis": "at 74° to its shortest bond (to Fe)", "isotope": "14N", "quadrupole_coupling_size_MHz": 0.571, "highest_NQR_line_MHz": 0.522}, "N3": {"Vzz_1e21_V_per_m2": 0.89, "asymmetry": 0.32, "Vzz_axis": "at 75° to its shortest bond (to Np)", "isotope": "14N", "quadrupole_coupling_size_MHz": 0.438, "highest_NQR_line_MHz": 0.364}}}, "ground_state": {"method": "r²SCAN", "program": "dft", "energy_above_hull_meV_per_atom": 12, "magnetic_order": "antiferromagnetic"}, "notes_on_the_results": {"notes": ["In 10²¹ V/m², Vzz comes out as +77.1 (asymmetry 0.18) at Np. That isn't given as a value, since the f shell may be partly filled, and this calculation can't be relied on for which of its orbitals are filled.", "By Löwdin's projections, N1's p orbital along the axis of Vzz holds 1.35 electrons, and the two across it 1.35 each on average; N2's p orbital along the axis of Vzz holds 1.41 electrons, and the two across it 1.45 each on average; N3's p orbital along the axis of Vzz holds 1.34 electrons, and the two across it 1.31 each on average. These counts move charge from anions to cations, so they compare only between sites with like neighbours, and to about 0.03 electron. In our tests an imbalance of under 0.2 electron followed the gradient poorly.", "The remaining notes are on the crystal's structure and ground state.", "The crystal's relaxation began in space group P2_1/m with 12 atoms in the primitive cell, and didn't keep that symmetry."]}, "run_times": {"this_property": ["r²SCAN single point with electric field gradients (24 atoms, 96 k-points, spin-polarised): 3.1 min on 16 vCPUs (Intel Xeon).", "r²SCAN single point (24 atoms, 96 k-points, spin-polarised): 3.4 min on 16 vCPUs (Intel Xeon).", "Together these used 1.7 vCPU-hours."]}}